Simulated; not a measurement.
{"formula": "Zr2Ti3Ni4", "space_group": "P2_1/c", "property": "relaxed structure and formation energy", "method": {"name": "r²SCAN", "program": "dft", "known_error": "On alloys and other crystals with few anions or none in our tests, it missed measured formation enthalpies by 0.05 eV per atom and volumes by 1.5% on average. Its competing phases and elements may have used any of our builds. Put on one zero, their energies agreed within 0.13 meV per atom in nine of ten, but about one magnetic run in fifty ended in another state."}, "notes": ["A learned potential took the relaxation's first steps, and DFT finished it. No distortion of lower symmetry was looked for, except any that an order of spins or orbitals brings, so the crystal may be unstable against one.", "The hull is built from a list of measured and predicted phases of these elements, in the same method. Most of those were relaxed by a learned potential and then loosely by DFT, which in a few left the potential's cell as it was.", "In our tests the cohesive energies of 22 transition metals missed by 0.4 eV per atom on average, and a compound carries its elements' errors in proportion.", "The states at the Fermi level are averaged over about 0.1 eV.", "A label such as Ti1 counts that element's sites, in the structure's order.", "The formation energy is relative to ω-Zr (lower in r²SCAN than its usual form), ω-Ti (lower in r²SCAN than its usual form) and ferromagnetic fcc Ni.", "Our list of phases has no other structure of this formula, so none was compared."], "values": {"formation_energy_eV_per_atom": -0.342, "energy_above_hull_meV_per_atom": 43, "cohesive_energy_eV_per_atom": 5.24, "band_gap_eV": 0.0, "states_at_fermi_level_per_eV_per_atom": 0.89, "unenhanced_sommerfeld_coefficient_mJ_per_K2_per_mol_of_atoms": 2.09, "density_g_per_cm3": 6.73, "volume_Å3_per_atom": 15.38, "magnetic_order": "none", "dimensions_of_bonding": 3, "is_polar": false, "nearest_neighbours_Å": {"Ni–Ni": 2.35, "Ti–Ni": 2.42, "Zr–Ni": 2.66}, "neighbours": {"Zr": "7 Ni at 2.66 to 3.03 Å, 6 Ti at 3.13 to 3.30 Å and 3 Zr at 3.41 Å", "Ti1": "6 Ni (2 at 2.42, 2 at 2.49 and 2 at 3.09 Å), 4 Ti (2 at 2.94 and 2 at 2.99 Å) and 4 Zr (2 at 3.16 and 2 at 3.17 Å)", "Ti2": "6 Ni at 2.44 to 2.77 Å, 4 Ti (1 at 2.94, 1 at 2.99 and 2 at 3.41 Å) and 4 Zr at 3.13 to 3.30 Å", "Ni1": "1 Ni at 2.35 Å, 5 Ti at 2.42 to 2.77 Å and 3 Zr (1 at 2.76, 1 at 2.81 and 1 at 3.03 Å)", "Ni2": "4 Ti (1 at 2.44, 2 at 2.51 and 1 at 3.09 Å), 1 Ni at 2.55 Å and 4 Zr at 2.66 to 2.85 Å"}, "lowest_mixture_of_other_formulas": [{"formula": "ZrNi", "space_group": "Cmcm", "share_of_atoms": 0.444, "formation_energy_eV_per_atom": -0.456, "structure_is_from": "the Materials Project"}, {"formula": "Ti2Ni", "space_group": "Fd-3m", "share_of_atoms": 0.333, "formation_energy_eV_per_atom": -0.28, "structure_is_from": "the Materials Project"}, {"formula": "TiNi", "space_group": "Cmcm", "share_of_atoms": 0.222, "formation_energy_eV_per_atom": -0.4, "structure_is_from": "the Materials Project"}], "energy_above_that_mixture_meV_per_atom": 43}, "structure": {"cell": {"a": 7.476, "b": 5.996, "c": 6.542, "beta": 109.31}, "sites": [["Zr", "4e", 0.3069, 0.171, 0.4341], ["Ti", "2a", 0, 0, 0], ["Ti", "4e", 0.2617, 0.6706, 0.2746], ["Ni", "4e", -0.0007, 0.1254, 0.6375], ["Ni", "4e", 0.4364, 0.5444, 0.6536]], "relaxed_in": "r²SCAN", "before_relaxation": {"source": "a calculated one from the Alexandria database", "space_group": "P2_1/c", "cell": {"a": 7.501, "b": 6.044, "c": 6.594, "beta": 109.4}, "sites": [["Zr", "4e", 0.307, 0.17, 0.4344], ["Ti", "2a", 0, 0, 0], ["Ti", "4e", 0.2604, 0.6707, 0.273], ["Ni", "4e", 0, 0.1263, 0.6375], ["Ni", "4e", 0.4365, 0.5454, 0.6528]]}}, "notes_on_the_results": {"notes": ["No lower state came from starting with parallel or opposed spins."]}, "run_times": {"relaxation_and_ground_state": ["The learned potential PET-OMat, first guess at the structure, which DFT may not use (18 atoms): 9 s on 4 vCPUs (Intel Xeon).", "r²SCAN single point (18 atoms, 36 k-points, spin-polarised): 34 s on 4 vCPUs (Intel Xeon).", "r²SCAN single point, 21 runs: from 10 s (18 atoms, 120 k-points, light settings) to 65 s (18 atoms, 120 k-points, spin-polarised, light settings) on 16 vCPUs (Intel Xeon), summing to 11 min.", "r²SCAN relaxation (18 atoms, 150 k-points, 6 steps): 32 s on 16 vCPUs (Intel Xeon).", "r²SCAN single point with band energies (18 atoms, 160 k-points, bands at 256 k-points): 79 s on 16 vCPUs (Intel Xeon).", "Together these used 3.4 vCPU-hours."]}}